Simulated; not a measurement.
{"step": "Ga–H → bare Ga + H on a nearby anion", "site": "a dangling bond on Ga, backed by three N", "place": "0.6 Å into the Al₀.₂₅Ga₀.₇₅N from interface 1, the metal face, (0001), of Al₀.₂₅Ga₀.₇₅N under SiO₂", "stack": "SiO₂ on the polar faces of Al₀.₂₅Ga₀.₇₅N", "series": ["the step X–H → bare X + H on a nearby anion (X is the site's own atom), at the dangling bonds in a stack of SiO₂ on the polar faces of Al₀.₂₅Ga₀.₇₅N"], "model": "The clean cell has 266 atoms and is 11.5 × 11.5 Å in the plane. It repeats 12 Å of Al₀.₂₅Ga₀.₇₅N and 13 Å of amorphous SiO₂, with no vacuum. In the plane the Al₀.₂₅Ga₀.₇₅N has r²SCAN's lattice constant of GaN (a = 3.184 Å). About a quarter of each plane's cations are Al, at random, but its band edges are an ordered alloy's. The film is one small, fully bonded network of about 2.3 g/cm³, which stands in for the glass. Interface 1 has nine Ga–O and three Al–O bonds to the film. Interface 2 has seven N–Si and four N–Ga bonds to the film, with four Ga atoms in the film beside it. Both faces' bonding was chosen by counting electrons, to fill every bond and to offset the crystal's polarisation. The cell has one threefold Al atom and three threefold O atoms. The cell began with the bonds of a model of SiO₂ on the polar faces of GaN. That is one of 48 networks that were annealed by switching bonds under a model of springs, with six H atoms on chosen sorts of site. The learned potential PET-MAD relaxed the lowest, and r²SCAN chose among eight for a low energy, a clean gap, a small field in the channel and a usual density. The cell was aged until 47 anneals and pushes with PET-MAD proposed nothing that r²SCAN put 0.01 eV lower. r²SCAN then relaxed its atoms and its period. A real interface has many local structures, and this is only one.", "method": "Plane-wave PAW DFT in our DFT code, with waves that fade out about a cutoff of 510 eV and end at 561, the one k-point (¼, ¼, ¼) and 0.01 eV of Gaussian smearing. A model of springs sketched routes for this step, with its possible partners and the sides from which they meet. A learned potential followed those, and proposed 3 routes. The meta-GGA r²SCAN took a single point at each one's top, and relaxed the ends of the lowest 2, with all atoms free in a fixed lattice. It ran a climbing-image nudged elastic band of five inner images on 1 of them. The screened hybrid HSE06 then relaxed that route's ends and band again. The values in the double range-separated hybrid HISS are single points on HSE06's structures. The values in the GGA RPBE are single points on r²SCAN's structures. The periodic images of each stage's fitted dipole are removed by this study's own model of layered dielectrics. Every functional's start, top and end were solved with a search for lower electronic states. This is one step at one site of one model, and another mechanism can be lower. The energies have no vibrations, tunnelling or temperature.", "known_errors": "Against 10 measured activation energies of H₂'s reaction with dangling bonds and of the H's loss, with zero-point terms, HSE06 was 0.35 eV off on average (16% of their size). That missed our marks, but beat predicting no change between like cases. The others' mean misses were: HISS 0.36 eV (17%), r²SCAN 0.39 eV (18%). At the Si and Ge of a channel, its barriers counted from H₂ in the gas were on average 0.33 eV too low (21%), and its energies to free an H atom 0.48 eV too high (18%). Some of the measured barriers count from H₂ dissolved in the oxide, which could move that first error by 0.1 eV (6%) either way. Those are all in Si, SiGe, SiC or SiO₂, and no other material's, passivant's or step's energy was checked. In 162 cases drawn at random, a wider search from another seed found a top over 0.1 eV lower in r²SCAN for 11, by up to 1.05 eV (65% of its barrier). In 124 cases, VASP's r²SCAN barrier on the same structures differed by 0.01 eV on average (0.9%).", "notes": ["In r²SCAN the end lies under 0.03 eV below the top, and so is hardly a minimum.", "In r²SCAN another route's end, with the products placed otherwise, lies 0.17 eV under this one's, so the barrier from there is that much higher.", "In RPBE the top's final energy lies 0.06 eV under an end's, which stands for it."], "conventions": "The reaction energy is the end's less the start's. Each is this route's own local minimum, with the reactants or the products side by side, and their lowest form can lie well under it. Atoms keep their numbers in the clean stack, but for added ones and the site's own H, which follow those, and z runs across the layers. Each near atom is given in one periodic image, so a bond may cross the cell's edge. An IAO charge is an atom's charge in our DFT code's intrinsic atomic orbitals.", "bonds_in_HSE06": {"broken": ["Ga137–O151", "Ga138–H267", "Ga142–O154"], "formed": ["O151–H267"]}, "barrier_eV": {"HSE06": 1.93, "HISS": 2.07, "r²SCAN": 1.97, "RPBE": 1.9}, "reverse_barrier_eV": {"HSE06": 0.06, "HISS": 0.1, "r²SCAN": 0.01, "RPBE": 0.0}, "reaction_energy_eV": {"HSE06": 1.87, "HISS": 1.96, "r²SCAN": 1.96, "RPBE": 1.9}, "agreement_of_the_functionals": {"spread_of_the_barrier": "0.17 eV, or 9% of HSE06's barrier", "all_give_the_reaction_energy_one_sign": true}, "paths": {"HSE06": {"distance_along_it_angstrom": [0.0, 0.59, 1.2, 1.75, 2.31, 2.86, 3.4], "uncorrected_energy_eV": [0.0, 0.01, 0.05, 0.22, 0.92, 1.93, 1.87], "lengths_angstrom": {"Ga137–O151": [2.25, 2.42, 2.6, 2.75, 2.84, 2.87, 2.93], "Ga138–H267": [1.53, 1.53, 1.53, 1.53, 1.57, 1.89, 2.14], "Ga142–O154": [2.2, 2.29, 2.53, 2.6, 2.61, 2.63, 2.76], "O151–H267": [2.9, 2.91, 2.88, 2.46, 1.87, 1.19, 1.02]}}, "r²SCAN": {"distance_along_it_angstrom": [0.0, 0.45, 0.95, 1.6, 2.25, 2.81, 3.47], "uncorrected_energy_eV": [0.0, 0.04, 0.03, 0.21, 1.06, 1.97, 1.96], "lengths_angstrom": {"Ga137–O151": [2.2, 2.26, 2.41, 2.65, 2.77, 2.81, 2.87], "Ga138–H267": [1.52, 1.53, 1.52, 1.53, 1.58, 1.93, 2.08], "Ga142–O154": [2.16, 2.17, 2.22, 2.26, 2.27, 2.29, 2.58], "O151–H267": [2.91, 2.83, 2.91, 2.49, 1.81, 1.14, 1.05]}}}, "hydrogen's_vibrations_in_r²SCAN": {"moving_atoms_with_all_others_held": ["H267"], "harmonic_modes_per_cm": {"start": [547, 602, 2146], "top": [497, 972, 1380], "end": [830, 1338, 1991]}, "note": "The top's unstable mode needs atoms that are held here, so it isn't among these, and the top's zero-point term keeps a mode too many.", "zero_point_energy_to_add_eV": {"barrier": {"H": -0.028, "D": -0.02}, "reverse_barrier": {"H": -0.081, "D": -0.057}, "reaction_energy": {"H": 0.054, "D": 0.038}}}, "rates": {"about": "Estimates as (kT/h) exp(−barrier/kT), with any zero-point term above, and with no entropy or tunnelling. They are for atoms that already lie as at that end, so the supply of a reactant isn't in them. A barrier under 0.15 eV has none, nor has a path with no top between its ends, or an end that is held or that lies over a dip. The isotope ratio is from the harmonic partition functions of the modes above. An error of 0.1 eV is a factor of 18 at 125 °C, and of 6 at 400 °C.", "forward at 125 °C": {"log10_per_second": {"HSE06": -11.2, "HISS": -12.9, "r²SCAN": -11.7, "RPBE": -10.8}, "spread_in_decades": 2.1, "rate_over_that_with_D_for_every_moving_H": 1.3}, "forward at 400 °C": {"log10_per_second": {"HSE06": -1.1, "HISS": -2.1, "r²SCAN": -1.4, "RPBE": -0.9}, "spread_in_decades": 1.2, "rate_over_that_with_D_for_every_moving_H": 1.2}}, "electrons_in_HSE06": {"gap of Al₀.₂₅Ga₀.₇₅N, eV": 3.72, "start": {"iao_charges": {"H267": -0.12, "Ga138": 0.67, "O151": -0.82}, "localised orbitals over the valence edge of Al₀.₂₅Ga₀.₇₅N": [{"eV": -0.2, "spin": "both", "filling": 1.0, "largest_shares": {"H267": 0.24, "N122": 0.09, "N124": 0.06, "Ga138": 0.05}}]}, "top": {"iao_charges": {"H267": 0.24, "Ga138": 0.35, "O151": -0.77}, "localised orbitals over the valence edge of Al₀.₂₅Ga₀.₇₅N": [{"eV": 2.0, "spin": "both", "filling": 1.0, "largest_shares": {"Ga138": 0.3, "H267": 0.22, "N124": 0.1, "O151": 0.09}}]}, "end": {"iao_charges": {"H267": 0.34, "Ga138": 0.28, "O151": -0.74}, "localised orbitals over the valence edge of Al₀.₂₅Ga₀.₇₅N": [{"eV": 2.23, "spin": "both", "filling": 1.0, "largest_shares": {"Ga138": 0.39, "H267": 0.15, "N124": 0.1, "N122": 0.08}}]}}, "ends_in_HSE06": {"start": [{"atom": "H267", "bonds_angstrom": {"Ga138": 1.528}}, {"atom": "Ga138", "bonds_angstrom": {"H267": 1.528, "N122": 1.967, "N124": 1.977, "N125": 1.991}, "bond_angles_degrees": [104.3, 106.3, 110.3, 111.7, 111.9, 112.0]}, {"atom": "O151", "bonds_angstrom": {"Si191": 1.638, "Ga140": 1.959, "Ga137": 2.253}, "bond_angles_degrees": [87.0, 127.6, 142.8]}], "end": [{"atom": "H267", "bonds_angstrom": {"O151": 1.025}}, {"atom": "Ga138", "bonds_angstrom": {"N122": 2.081, "N125": 2.187, "N124": 2.256}, "bond_angles_degrees": [95.2, 98.0, 100.7]}, {"atom": "O151", "bonds_angstrom": {"H267": 1.025, "Si191": 1.686, "Ga140": 2.041}, "bond_angles_degrees": [95.7, 102.8, 141.8]}]}, "near_atoms_in_HSE06_angstrom": {"start": {"H267": [-1.18, 0.83, 0.1], "O151": [1.1, -0.95, -0.03], "Ga138": [-1.24, 0.94, -1.42], "Si191": [1.22, -0.68, 1.58], "O266": [-0.25, -0.24, 2.08], "N124": [0.1, -0.23, -2.29], "Ga140": [1.84, 0.13, -1.49], "Ga137": [-0.19, -1.96, -1.59], "O225": [2.39, 0.47, 1.72], "Si198": [-1.29, 0.79, 2.75], "O259": [-0.98, 2.27, 2.17], "N125": [-0.78, 2.77, -2.06], "Ga143": [0.99, 3.27, -1.27], "O245": [1.63, -1.93, 2.49], "N122": [-2.99, 0.36, -2.09], "O226": [-2.83, 0.28, 2.62], "N127": [3.27, -1.04, -2.1], "Al136": [-3.44, -1.41, -1.52], "N132": [0.99, -3.4, -2.06], "O261": [2.95, -3.02, 0.22], "Ga139": [2.81, -2.84, -1.55], "O152": [-4.08, 2.19, 0.19], "Ga148": [-4.27, 1.72, -1.55], "Al141": [-2.11, 4.0, -1.9], "O154": [-0.85, -4.7, 0.04], "Ga107": [-2.95, 0.44, -4.03], "Ga142": [-2.37, -4.37, -1.51]}, "top, those over 0.1 Å from the start": {"H267": [0.0, 0.0, 0.0], "O151": [1.04, -0.55, 0.13], "Ga138": [-1.24, 0.83, -1.16], "Si191": [1.32, -0.54, 1.77], "O266": [-0.16, -0.24, 2.31], "N124": [0.15, -0.35, -2.34], "Ga137": [-0.31, -2.08, -1.88], "O225": [2.49, 0.59, 1.88], "O259": [-0.89, 2.25, 2.11], "O245": [1.81, -1.86, 2.52], "O154": [-0.66, -4.89, 0.1], "Ga142": [-2.5, -4.43, -1.71]}, "end, those over 0.1 Å from the start": {"H267": [0.18, -0.2, 0.07], "O151": [1.12, -0.6, 0.17], "Ga138": [-1.3, 0.84, -1.08], "Si191": [1.38, -0.54, 1.83], "O266": [-0.12, -0.23, 2.3], "N124": [0.15, -0.36, -2.32], "Ga140": [1.84, 0.13, -1.6], "Ga137": [-0.34, -2.09, -1.9], "O225": [2.53, 0.59, 1.9], "O259": [-0.86, 2.26, 2.12], "O245": [1.87, -1.84, 2.6], "N132": [0.93, -3.48, -2.1], "O154": [-0.6, -4.97, 0.13], "Ga142": [-2.54, -4.42, -1.77]}}, "run_times": ["r²SCAN relaxation in our DFT code (266 atoms): 43 s on 16 vCPUs (AMD EPYC).", "r²SCAN single point with a search for lower states in our DFT code, 4 runs (266 atoms): 146 to 409 s each on 16 vCPUs (AMD EPYC, Intel Xeon).", "sketches of the reaction's routes from a model of springs, 2 runs: 4 to 7 s each on 2 vCPUs (AMD EPYC).", "searches for saddles and their ends with a learned potential, and not DFT, 2 runs (266 atoms): 18 to 30 s each on one shared H100.", "r²SCAN single point in our DFT code, 10 runs (266 atoms): 41 to 148 s each on 16 vCPUs (AMD EPYC, Intel Xeon).", "r²SCAN relaxation of a reaction's end in our DFT code, 14 runs (266 atoms): 75 to 337 s each on 16 vCPUs (AMD EPYC, Intel Xeon).", "r²SCAN elastic band in our DFT code, 3 runs (266 atoms): 759 to 3,111 s each on 16 vCPUs (AMD EPYC, Intel Xeon).", "HSE06 relaxation in our DFT code (266 atoms): 25 s on one H100.", "HSE06 single point with a search for lower states in our DFT code (266 atoms): 35 s on one H200.", "HSE06 relaxation of a reaction's end in our DFT code, 2 runs (266 atoms): 590 to 749 s each on 16 vCPUs (AMD EPYC 9755, Intel Xeon).", "HSE06 elastic band in our DFT code (266 atoms): 3,453 s on 32 vCPUs (AMD EPYC 9755).", "HSE06 single point with a search for lower states in our DFT code, 3 runs (266 atoms): 726 to 1,534 s each on 32 vCPUs (AMD EPYC, Intel Xeon).", "HISS single point with a search for lower states in our DFT code, 3 runs (266 atoms): 797 to 2,150 s each on 32 vCPUs (AMD EPYC, Intel Xeon).", "HISS single point with a search for lower states in our DFT code (266 atoms): 73 s on one H100.", "RPBE single point with a search for lower states in our DFT code, 4 runs (266 atoms): 120 to 142 s each on 16 vCPUs (AMD EPYC).", "r²SCAN displacements of hydrogen in our DFT code, 3 runs (266 atoms): 264 to 499 s each on 16 vCPUs (AMD EPYC, Intel Xeon).", "search of the reaction's routes with the learned potential PET-MAD (266 atoms): 819 s on 16 vCPUs (AMD EPYC)."]}